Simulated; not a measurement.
{"material": "amorphous Ti₂₃Ta₂₂Te₅₅ oxide", "nominal_atomic_percent": {"O": 67.85, "Ta": 7.07, "Te": 17.68, "Ti": 7.4}, "how_its_cells_were_made": "The learned potential PET-MAD-S 1.6 cooled 6 melts of about 100 atoms (starting temperature 3200 to 4200 K) at 69 to 93 K/ps, with its pressure corrected to DFT's, to 45% of their starting temperature, and then to 300 K in a few ps. VASP, in r²SCAN+rVV10 without spin, then relaxed each glass's atoms and volume at 0 K. Springs kept the hot anions from pairing. So fast a quench leaves more disorder than a real glass has, and the composition may really crystallise or unmix.", "cells": 6, "density": {"method": "The volume that VASP's r²SCAN+rVV10 gave after the learned potential's quench.", "known_error": "It was 4% from the measured density (root mean square) in 45 oxide glasses and dense films.", "g_per_cm3": 5.65}, "thermal_conductivity": {"method": "Calculated by the harmonic theory of Allen and Feldman, in r²SCAN+rVV10 without spin, by our plane-wave PAW DFT code. That relaxed each cell's atoms again at its volume, to 0.003 eV/Å, and found its force constants by perturbation theory, at 500 eV and Γ. They were interpolated to 4×4×4 wavevectors, with the long-ranged forces of the Born charges. A mode's diffusivity sums its couplings to the others by the heat flux, and we gave that sum's delta function a Gaussian's standard deviation of 1 to 1.1 meV, which is four spacings of the lower half of the modes. The modes have Bose–Einstein statistics, and the structure is frozen at every temperature. Anharmonicity, the long free paths of sound waves, any electrons' heat and a film's interfaces are left out.", "known_error": "It usually reads low, and it failed its check on films. For about 55 bulk oxide glasses at room temperature, it gave a median 0.8 of the measured value, and 0.65 to 1.1 for eight in ten. About a quarter of those were measured as diffusivities, which we multiplied by our own heat capacities. For 19 oxide and nitride films the median was 0.8 too, but that range was 0.5 to 1.6, and it predicted the changes between one laboratory's films no better than assuming none. In–Zn and In–Ga–Zn oxides read 0.45 to 0.75, and no oxide of Hf or Zr could be checked. Other temperatures are nearly unchecked, and the cold values can be much lower still, as Si₃N₄'s was at 100 K.", "numerical_tests": "In tests on three to fourteen oxide cells each, other k-points, a higher cutoff or HSE06 moved the value at 300 K by under 2%. Twice the atoms moved Al₂O₃'s by 2%, and SiO₂'s by −1 ± 8%. VASP's force constants, with our own sum, agreed within 3% in two cells.", "cautions": ["Some of these results are doubtful; see the notes after them."], "at_300_k_w_per_m_k": 0.602, "its_standard_error_over_the_cells": 0.01, "by_cell_at_300_k_w_per_m_k": {"1": 0.598, "2": 0.623, "3": 0.591, "4": 0.647, "5": 0.546, "6": 0.608}, "thermal_diffusivity_at_300_k_mm2_per_s": 0.28, "by_temperature_w_per_m_k": {"100 K": 0.321, "150 K": 0.428, "200 K": 0.505, "250 K": 0.561, "300 K": 0.602, "400 K": 0.656, "500 K": 0.686, "600 K": 0.705}, "notes_on_the_results": {"cautions": ["In cell 2, some interpolated modes away from Γ are imaginary, and are left out."]}}, "minimum_thermal_conductivity": {"method": "Cahill and Pohl's formula, for comparison, with the speeds of sound from Voigt's averages of VASP's r²SCAN+rVV10 elastic constants. For those a learned potential proposed how the ions follow a strain.", "known_error": "For about 75 oxides and nitrides, the value at 300 K was a median 1.0 times the measured one, and 0.7 to 1.6 for eight in ten. Such cells' Young's moduli average about a fifth under the measured ones, so the speeds are probably a tenth low.", "longitudinal_and_transverse_speeds_km_per_s": [3.68, 2.09], "at_300_k_w_per_m_k": 0.69, "at_high_temperature_w_per_m_k": 0.73}, "thermodynamics": {"method": "Our harmonic sums over the same r²SCAN+rVV10 modes of our DFT code, at constant volume.", "known_error": "They weren't checked against measurements. They leave out anharmonicity, expansion, the glass transition and the configurational entropy.", "heat_capacity_j_per_g_k": {"100 K": 0.172, "150 K": 0.247, "200 K": 0.305, "250 K": 0.349, "300 K": 0.381, "400 K": 0.423, "500 K": 0.448, "600 K": 0.463}, "vibrational_entropy_at_300_k_j_per_k_and_mole_of_atoms": 21.5, "zero_point_energy_mev_per_atom": 67.2}, "vibrations": {"method": "Our sums over the same harmonic r²SCAN+rVV10 modes and Allen–Feldman diffusivities of our DFT code, with the cells pooled. A participation ratio is 1 where all atoms share a mode's energy equally.", "known_error": "They weren't checked against measurements. In four cells of various glasses, VASP's wavenumbers agreed within about 5 cm⁻¹ (root mean square). So small a cell describes the lowest band poorly, and overstates a localised mode's participation ratio.", "columns": ["per cent of the modes", "their mean diffusivity in mm²/s", "per cent of the conductivity at 300 K", "their mean participation ratio at Γ", "per cent of the infrared intensity at Γ, by the Born charges of every cell"], "by_wavenumber_per_cm": {"0 to 50": [3.4, 0.576, 9.1, 0.25, 0.3], "50 to 100": [9.3, 0.375, 16.2, 0.28, 1.0], "100 to 150": [9.1, 0.307, 12.8, 0.34, 2.7], "150 to 200": [9.1, 0.28, 11.3, 0.41, 4.0], "200 to 250": [9.0, 0.27, 10.3, 0.42, 5.4], "250 to 300": [8.2, 0.269, 9.1, 0.4, 8.2], "300 to 350": [7.2, 0.26, 7.2, 0.37, 7.5], "350 to 400": [6.3, 0.216, 5.0, 0.31, 6.1], "400 to 450": [5.6, 0.181, 3.5, 0.24, 7.4], "450 to 500": [5.3, 0.184, 3.1, 0.23, 7.3], "500 to 550": [4.3, 0.174, 2.1, 0.17, 7.8], "550 to 600": [3.6, 0.211, 2.0, 0.18, 10.6], "600 to 650": [4.5, 0.217, 2.3, 0.19, 11.1], "650 to 700": [4.2, 0.208, 1.8, 0.21, 9.6], "700 to 750": [2.5, 0.274, 1.3, 0.2, 3.6], "750 to 800": [3.1, 0.32, 1.6, 0.19, 3.6], "800 to 850": [2.4, 0.23, 0.8, 0.17, 1.5], "850 to 900": [1.7, 0.155, 0.3, 0.11, 1.6], "900 to 950": [1.0, 0.072, 0.1, 0.07, 0.7], "950 to 1000": [0.2, 0.016, 0.0, 0.07, 0.0]}}, "dielectric_response": {"method": "Perturbation theory in r²SCAN+rVV10 by our DFT code, on a shifted 2×2×2 mesh, with the ions' part from the harmonic modes at Γ. One soft mode can dominate that part in a cell, so these are medians over every cell.", "known_error": "These weren't themselves checked against measurements. In 356 oxide cells both constants were a median 2% above those of a method in VASP, whose static constant erred by about 25% against measured oxides. That one was 1.6 to 1.8 times too high for five of nine films with much La or Zr, and only 0.4 to 0.6 of the four highest measured constants, those of Nb₂O₅, SrTa₂O₆, LaLuO₃ and a bismuth borate.", "electronic_dielectric_constant": 4.71, "static_dielectric_constant": 23.8, "mean_born_charges_e": {"O": -2.4, "Ta": 6.59, "Te": 4.47, "Ti": 5.05}}, "run_times": ["r²SCAN+rVV10 relaxation, perturbation theory with a field and Allen–Feldman sums in our DFT code, 6 runs (99 to 103 atoms): 614 to 826 s each on 16 vCPUs (AMD EPYC)."]}